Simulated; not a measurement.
{"formula": "Hf2Ni2InBi", "space_group": "I-42d", "property": "electronic permittivity and Born charges", "method": {"name": "HSE06 perturbation theory, with the ions held, on the structure from r²SCAN", "program": "dft", "known_error": "In our tests of HSE06 on 19 crystals without moments, the electronic permittivity was typically 2% from the measured one, and at worst 35% too low."}, "notes": ["The structure's stability wasn't tested in HSE06.", "The values leave out spin–orbit coupling.", "The remaining notes are on the crystal's structure and ground state.", "Without spin–orbit coupling, the gap in r²SCAN of a compound of Pb, Bi or Po can be far wider than the real one, as it is in PbTe and Bi₂Te₃."], "caution": "Some of these results are doubtful; see the notes after them.", "structure": {"cell": {"a": 6.136, "c": 12.3}, "sites": [["Hf", "8c", 0, 0, 0.2438], ["Ni", "8d", 0.2511, 0.25, 0.125], ["In", "4a", 0, 0, 0], ["Bi", "4b", 0, 0, 0.5]], "relaxed_in": "r²SCAN", "starting_structure": "a calculated one from the Open Quantum Materials Database"}, "values": {"electronic_permittivity": null, "refractive_index": null, "principal_refractive_indices": null, "birefringence": null, "reflectance_below_the_gap": null, "electronic_polarisability_Å3_per_formula_unit": null, "electronic_permittivity_tensor": null, "born_charges_e": null}, "ground_state": {"method": "r²SCAN", "program": "dft", "energy_above_hull_meV_per_atom": 0, "magnetic_order": "none"}, "notes_on_the_results": {"notes": ["The numbers that follow are only as calculated, and are too unsure to count as results. The response to a field didn't converge with the k-points of our usual mesh, and no finer one was run.", "Electronic permittivity ε∞, with the ions held: 18.18 in the plane of a and b and 18.29 along c, with a mean of 18.22. Well below the gap and above the vibrations, the mean gives a refractive index of 4.268, and the birefringence is 0.012, with the higher index for a field along c.", "Born charges in e, as means over directions: Hf +2.88 (principal values +2.49, +2.87 and +3.29), Ni −3.43 (principal values −3.82, −3.43 and −3.05), In +0.41, Bi +0.70.", "Where the gap without exact exchange is narrow or closed, as it is here, HSE06's electronic permittivity can be far off."]}, "run_times": {"this_property": ["HSE06 single point (12 atoms, 32 k-points): 23 s on 16 vCPUs (AMD EPYC).", "HSE06 DFPT permittivity and Born charges with their ground state (12 atoms, 32 k-points): 16 min on 16 vCPUs (AMD EPYC).", "Together these used 4.5 vCPU-hours."]}}